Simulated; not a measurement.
{"formula": "ZnAlAsSe", "space_group": "R3m", "property": "point defect", "of": {"defect": "As on Se's site"}, "method": {"name": "r²SCAN supercell at one k-point, searched from several starting structures in PBEsol, corrected for its size, and set against HSE06's band edges", "program": "VASP 6.6.1, with our DFT code for the band edges and the permittivity, and pydefect 0.10.1 for the correction", "known_error": "This sort of defect wasn't checked systematically, but donors' levels deeper than 0.1 eV were 0.4 eV from measured ones on average, and anion vacancies' 0.6 eV; formation energies were 0.5 eV off for Schottky and Frenkel pairs, nearly all in halides, and a like calculation of neutral oxygen vacancies was 0.8 eV off."}, "notes": ["Charges from +1 to −1 were calculated, in a supercell of 48 atoms whose images lie 10.6 Å apart. There, at one mean-value k-point, away from Γ, VASP relaxed seven defect structures with PBEsol, and then, with r²SCAN, the best at each charge that the defect held. A relaxation stops, often at its first step in the second functional, once it is predicted to gain under 4 meV more in the first or 8 meV in the second, and that gain is counted. One that runs out of steps may have up to 50 meV left. The size correction (after Kumagai and Oba) uses a static permittivity of 10.0.", "The remaining notes are on the crystal's structure and ground state.", "The gap in r²SCAN is typically 20 to 30% too narrow, by our tests."], "caution": "Some of these results are doubtful; see the notes after them.", "structure": {"cell": {"a": 4.011, "c": 19.629}, "sites": [["Zn", "3a", 0, 0, 0], ["Al", "3a", 0, 0, 0.496], ["As", "3a", 0, 0, 0.1234], ["Se", "3a", 0, 0, 0.6205]], "relaxed_in": "r²SCAN", "starting_structure": "a calculated one, made by putting other elements into a structure from the Materials Project or the Crystallography Open Database and relaxing it with the learned potential PET-OMat"}, "values": {"host_band_gap_eV": 2.42, "stable_charges": [0, -1], "transition_levels": [{"charges": "0/-1", "above_valence_band_eV": 0.23, "below_conduction_band_eV": 2.18, "kind": "probably a shallow acceptor"}], "formation_energy_with_fermi_level_at_valence_band_top_eV": {"0": 0.98, "-1": 1.21}, "formation_energy_with_fermi_level_in_mid_gap_eV": 0.0, "growth_for_these_energies": {"favours_the_defect": "most", "chemical_potentials_from_elements_at_0_K_eV": {"As": -0.23, "Se": -1.49}, "in_equilibrium_with": ["solid AlAs from the Materials Project", "solid Zn₃As₂ from the Materials Project", "solid ZnAs₂ from the Materials Project"]}, "opposite_growth": {"chemical_potentials_from_elements_at_0_K_eV": {"As": -1.19, "Se": -1.7}, "in_equilibrium_with": ["elemental Zn", "solid ZnAl₂Se₄ from the Materials Project"], "adds_to_formation_energy_eV": 0.74}, "unpaired_electrons": {"0": 1, "-1": 0}}, "ground_state": {"method": "r²SCAN", "program": "our DFT code", "energy_above_hull_meV_per_atom": 1, "magnetic_order": "none"}, "notes_on_the_results": {"notes": ["Aligned by the mean electrostatic potential, HSE06's valence-band top lies 0.25 eV below r²SCAN's, and its conduction-band bottom 0.17 eV above r²SCAN's, whose gap is 2.00 eV with the supercell's settings. Unless it is said below, a deep level stays put while those edges move, so its depth changes by that edge's shift.", "At a charge of 0 the hole has a wide orbital made of the band's own states, so that hole's energy is counted from the valence-band top, and moves with it from r²SCAN to HSE06.", "At a charge of −1, it has 3 Zn at 2.39 Å and 1 Al at 2.39 Å, where Se had 1 Al at 2.44 Å and 3 Zn at 2.49 Å. At a charge of 0, with one unpaired electron and 31% of the atoms' spin on three As, it has 3 Zn at 2.38 to 2.41 Å and 1 Al at 2.43 Å, where Se had 1 Al at 2.44 Å and 3 Zn at 2.49 Å.", "These energies put the crystal 1 meV per atom above its competing phases of other formulas, which is within the functional's error, so it is taken as level with them, which narrows the chemical potentials' range or fixes them.", "The following capture's numbers are only for information, and aren't settled, since a carrier has a wide orbital, which so small a cell confines. At a charge of 0 the defect can capture an electron from the conduction-band bottom, which frees 2.18 eV. The atoms then move, by 0.9 amu^½ Å in mass-weighted distance, and give 0.10 eV to phonons, so the emission peaks at 2.08 eV. Of that relaxation, 0.06 eV is the correction for the cell's size, mostly for the ions' polarisation beyond it. The motion and its forces are only those within the cell. They relax too little within the cell for the phonons' energy to be told from noise, but by a classical estimate the band is 0.17 eV wide at half its height at 300 K. As it came, that energy is 35 meV, for a Huang–Rhys factor of 3.0, which is only for information. The two states' parabolas cross 10.5 eV up, which is the classical barrier to capture without light. Any error in HSE06's gap passes into these energies.", "With the Fermi level at the valence-band top, the formation energy is 1.06 eV at a charge of +1. By these runs that charge is never stable, and in a larger cell the defect may not keep it.", "With the Fermi level less than 1.21 eV below the conduction-band bottom its energy is below zero, so it would form until it had pushed the Fermi level back.", "The level (0/−1) is probably shallow, since nearly all of its depth is the correction for the cell's size. Only the nearest neighbours are listed, so longer bonds may be left out. HSE06 often makes so wide a gap too narrow, by a few tenths of an eV or, in the widest, by over 2 eV, so levels may lie further from one edge or both than is given, and one just inside the true gap may be missed. The edges' error also passes into the formation energies of charged states, and of those with a shallow or localised carrier."]}, "run_times": {"this_property": ["Our DFT code, r²SCAN single point (4 atoms, 108 k-points): 3 s on 4 vCPUs (AMD EPYC 9R45).", "Our DFT code, HSE06 single point (4 atoms, 108 k-points): 9 s on 16 vCPUs (AMD EPYC).", "Our DFT code, r²SCAN single point with band energies (4 atoms, 196 k-points, bands at 4 k-points): 8 s on 4 vCPUs (AMD EPYC).", "Our DFT code, r²SCAN DFPT Γ-point phonons, permittivity and Born charges with their ground state (4 atoms, 196 k-points, further k-points of its own for the field's response): 57 s on 4 vCPUs (Intel Xeon 6975P-C).", "pydefect, finite-size charge corrections, 9 runs: 2 to 3 s each on 4 vCPUs (AMD EPYC), summing to 20 s.", "Its runs, timed or not, include those on the perfect crystal, and any on an element, but not those behind its hull of competing phases."]}}